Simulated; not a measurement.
{"formula": "AuCm3O6", "space_group": "P-1", "property": "refractive index and optical absorption", "method": {"name": "r²SCAN by independent particles, moved to HSE06's gap, without excitons, local fields, phonons or spin–orbit coupling", "program": "dft", "known_error": "We have no test on magnets, and in our tests on 54 other crystals with direct gaps over 1.2 eV, it missed the refractive index measured below the gap by 3% on average."}, "notes": ["In a magnet one shift for all transitions is crude, and those within an ion's own shell, which colour many such crystals, are missing. If p, d or f levels of Au and Cm form a band edge, spin–orbit coupling mixes them, which can brighten a weak or forbidden transition, though not one that parity forbids, and can shrink the spread between polarisations. r²SCAN misplaces the f levels of Cm, so the transitions from or to them are unreliable.", "The onsets share the error of HSE06's gap. We have no test on such magnets, and in our tests on four magnetic dioxides of actinides HSE06 missed the measured gap by 0.3 eV on average.", "The remaining notes are on the crystal's structure and ground state.", "Nearly all the compounds of Cm from which the hull is built are copies of like elements' compounds, so a missing competing phase is likelier than usual.", "The gap in r²SCAN is typically 20 to 30% too narrow, by our tests.", "With spin–orbit coupling a gap in r²SCAN is usually too narrow, so it needn't be nearer the real one than the gap without.", "r²SCAN can choose the wrong magnetic order, or give one to a crystal that really has none."], "caution": "Some of these results are doubtful; see the notes after them.", "values": {"refractive_index_at_long_wavelengths": 2.27, "electronic_permittivity": 5.15, "refractive_index_at_589_nm": 2.37, "refractive_index_at_589_nm_by_polarisation": {"at 41° from a": 2.16, "at 33° from c": 2.42, "at 19° from b": 2.53}, "birefringence_at_long_wavelengths": 0.287, "birefringence_at_589_nm": 0.371, "abbe_number": 13, "onset_of_direct_absorption_at_1_per_μm_eV": 2.86, "onset_above_band_gap_eV": 0.26, "onset_of_direct_absorption_at_10_per_μm_eV": 3.34, "direct_absorption_at_589_nm_per_μm": 0, "efficiency_of_an_ideal_solar_cell_0.5_μm_thick_by_direct_absorption_percent": 5.4}, "structure": {"cell": {"a": 3.771, "b": 5.657, "c": 7.106, "alpha": 90.96, "beta": 102.9, "gamma": 90.96}, "sites": [["Au", "1a", 0, 0, 0], ["Cm", "1b", 0, 0, 0.5], ["Cm", "2i", 0.3918, 0.4733, 0.233], ["O", "2i", 0.1263, 0.7894, 0.7962], ["O", "2i", 0.1491, 0.2954, 0.8774], ["O", "2i", 0.4854, 0.7435, 0.4814]], "relaxed_in": "r²SCAN", "starting_structure": "a guess, made by putting other elements into another crystal's structure, with its cell estimated from like compounds, by learned potentials and a fit to DFT's volumes"}, "ground_state": {"method": "r²SCAN", "program": "dft", "energy_above_hull_meV_per_atom": 0, "magnetic_order": "antiferromagnetic"}, "notes_on_the_results": {"notes": ["Every transition is moved up by 1.39 eV, which makes the least direct gap 2.86 eV, as in HSE06. The band gap in HSE06 is 2.60 eV, and without phonons nothing is absorbed between the two.", "The transition across r²SCAN's least direct gap is forbidden or nearly so: its Kane energy 2|p|²/m is under 0.01 eV. No transition at that point up to 3.0 eV higher has a mean Kane energy of 1 eV.", "Some polarisation reaches 1 per μm at 2.86 eV, and at 3.17 eV all of them do, a spread of 0.31 eV. The first polarisation lies at 41° from c and the last nearly perpendicular to the bc plane, 81° apart.", "Up to 10 eV, the mean ε₂, smoothed by 0.1 eV, has peaks of 3.2 at 3.8 eV and 6.4 at 7.2 eV.", "Sunlight (AM1.5G) offers 5.0 mA/cm² above the band gap of 2.60 eV, of which a film 500 nm thick on a mirror, with no reflection at its front, absorbs 2.6 by direct transitions. With only the radiative loss of a perfect absorber with that gap, a film's efficiency would be 5.4%.", "Spin–orbit coupling, which is left out, narrows the band gap by an estimated 0.28 eV, and may move the onsets by as much. The Abbe number would be lower, with the edge so near to blue light."]}, "run_times": {"this_property": ["HSE06 single point with band energies (20 atoms, 24 k-points, bands at 4 k-points, spin-polarised): 7.2 min on 16 vCPUs (Intel Xeon).", "r²SCAN single point with independent-particle optics, 2 runs (20 atoms, 128 k-points, spin-polarised): 75 s (1 k-point for the optics, 99 empty bands) and 33 min (135 empty bands, k·p interpolation between the k-points) on 16 vCPUs (Intel Xeon).", "Together these used 11 vCPU-hours."]}}